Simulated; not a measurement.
{"formula": "Rh3Ir2Zn", "space_group": "P4/mmm", "property": "electric field gradients and quadrupole couplings", "method": {"name": "r²SCAN", "program": "dft", "known_error": "These runs use's own PAW data, which differ from the ground state's."}, "notes": ["The gradients are for atoms at rest. Vzz is the tensor's principal value of largest size. A coupling is the size of eQVzz/h, for the isotope's tabulated quadrupole moment Q (Stone, IAEA, INDC(NDS)-0833, 2021). A site's number counts its element's sites in the structure's order.", "Spin–orbit coupling is left out, which can move the gradients at and beside Ir. In our tests it moved some heavy elements' by next to nothing, and Bi's in Bi₂Se₃ by over half."], "caution": "Some of these results are doubtful; see the notes after them.", "structure": {"cell": {"a": 2.713, "c": 11.248}, "sites": [["Rh", "1a", 0, 0, 0], ["Rh", "2g", 0, 0, 0.3353], ["Ir", "2h", 0.5, 0.5, 0.1706], ["Zn", "1d", 0.5, 0.5, 0.5]], "relaxed_in": "r²SCAN", "starting_structure": "a calculated one from the Alexandria database"}, "values": {"sites": {"Rh1": {"Vzz_1e21_V_per_m2": -0.58, "asymmetry": 0.0}, "Rh2": {"Vzz_1e21_V_per_m2": 1.07, "asymmetry": 0.0}, "Ir": {"Vzz_1e21_V_per_m2": -1.13, "asymmetry": 0.0, "Vzz_axis": "along c", "isotope": "191Ir", "quadrupole_coupling_size_MHz": 22.3, "highest_NQR_line_MHz": 11.1}, "Zn": {"Vzz_1e21_V_per_m2": -2.68, "asymmetry": 0.0, "isotope": "67Zn", "quadrupole_coupling_size_MHz": 7.91, "highest_NQR_line_MHz": 2.37}}}, "ground_state": {"method": "r²SCAN", "program": "dft", "energy_above_hull_meV_per_atom": 42, "magnetic_order": "none"}, "notes_on_the_results": {"notes": ["By Löwdin's projections in the DFT code, Ir's d orbitals hold 7.83 electrons, and dxy + dx²−y² − (dxz + dyz)/2 − dz² is −0.03, with z along the axis of Vzz. These counts move charge from anions to cations, so they compare only between sites with like neighbours, and to about 0.03 electron. A positive imbalance makes Vzz more positive, but uneven p orbitals, which aren't counted, often outweigh it.", "The gradient at Ir is less sure than the known error says.", "At Rh1, Rh2 and Zn, a coarser mesh of k-points may change the gradient by up to a quarter, or by 0.04 × 10²¹ V/m² where it is small."]}, "run_times": {"this_property": ["r²SCAN single point with electric field gradients (6 atoms, 4,410 k-points): 68 s on 4 vCPUs (Intel Xeon).", "r²SCAN single point with electric field gradients on a coarser k-mesh as a check (6 atoms, 2,312 k-points): 33 s on 4 vCPUs (Intel Xeon).", "r²SCAN single point (6 atoms, 972 k-points): 20 s on 4 vCPUs (AMD EPYC).", "Together these used 8.1 vCPU-minutes."]}}